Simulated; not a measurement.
{"formula": "Li3CrH6", "space_group": "R-3c", "property": "band gap", "method": {"name": "HSE06, without phonons or spin–orbit coupling", "program": "dft", "known_error": "In our tests on 44 magnetic insulators of 3d metals, HSE06 missed the measured gap, mostly an edge of absorption, by 0.7 eV on average, and was usually too wide."}, "notes": ["Whether the gap is direct is judged in the zone of the magnetic cell, which is twice as large as the crystal's primitive cell and folds its bands.", "HSE06 can open a false gap in a magnetic chalcogenide, pnictide or intermetallic compound of V, Cr, Fe, Co or Ni that is really a metal, or make a real gap far too wide: in one of our tests three times the measured one.", "Excitations within a partly filled d shell can absorb light far below this gap.", "The remaining notes are on the crystal's structure and ground state.", "r²SCAN can choose the wrong magnetic order, or give one to a crystal that really has none."], "caution": "The crystal's structure or ground state is in some doubt; see the notes after the results.", "structure": {"cell": {"a": 8.019, "c": 9.655}, "sites": [["Li", "18e", 0.3041, 0, 0.25], ["Cr", "6b", 0, 0, 0], ["H", "36f", 0.0597, 0.2027, 0.4065]], "relaxed_in": "r²SCAN", "starting_structure": "a calculated one from the Alexandria database"}, "values": {"band_gap_eV": 3.96, "gap_type": "indirect", "least_direct_gap_eV": 4.25}, "ground_state": {"method": "r²SCAN", "program": "dft", "energy_above_hull_meV_per_atom": 23, "band_gap_eV": 3.1, "magnetic_order": "antiferromagnetic"}, "notes_on_the_results": {"notes": ["The remaining notes are on the crystal's structure and ground state.", "The crystal lies 23 meV per atom above another structure of this formula, one from our own calculations in space group R-3."]}, "run_times": {"this_property": ["HSE06 single point with band energies (40 atoms, 16 k-points, bands at 2 k-points, spin-polarised): 48 s on 16 vCPUs (Intel Xeon)."]}}